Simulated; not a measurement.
{"property": "capture of carriers at a defect's level", "host": "monoclinic HfO₂", "formula": "HfO2", "space_group": "P2_1/c", "defect": "Ca on a site of Hf next to Lu on a site of Hf", "symbol": "Ca_Hf–Lu_Hf", "level": "(0/-1)", "series": ["Capture at the levels of Ca_Hf–Lu_Hf in monoclinic HfO₂", "Capture at the (0/-1) level of Ca_Hf in monoclinic HfO₂, alone and with a neighbouring defect", "Capture at the (0/-1) level of Lu_Hf in monoclinic HfO₂, alone and with a neighbouring defect"], "method": "Every value is calculated by DFT, and not measured, in our plane-wave PAW DFT code. Each is under its method's name: the screened hybrid HSE06; DD-r²SCAN, which is r²SCAN with a share of 1/ε∞ = 0.22 of unscreened exact exchange; the middle-range hybrid HISS; or plain r²SCAN, whose gap is too narrow. The cell has 144 sites, on r²SCAN's lattice, with one mean-value k-point and smooth cutoffs centred on 510 eV (HSE06 and HISS) and 540 eV (DD-r²SCAN and r²SCAN). Each charge's start came from a search of many sites, shapes and spins in r²SCAN and HSE06, on an earlier build. HSE06 relaxed those starts. To find two states that a downhill path joins, one charge's structure is then given the other charge and relaxed. Each method relaxed both states at those spins, and followed each along the line through the minima, with closed shells kept unpolarised. Lower electronic states were searched for at both minima's structures, and not at the other points. The points take a looser SCF tolerance than the default, which moved a test's energy by under 0.2 meV. Where the carrier leaves its orbital on the defect, the difference of the two curves is extended as a straight line. Levels have Kumagai and Oba's correction (Phys. Rev. B 89, 195205), and count from that method's own band edges. The ions beyond the cell are added, as a second vibration that a point charge displaces, to the relaxation energies, Huang–Rhys factors, light, barriers and cross-sections. Cross-sections follow Alkauskas, Yan and Van de Walle (Phys. Rev. B 90, 075202), on each method's anharmonic curves. All take HSE06's electron–phonon coupling with the bands within 26 meV of the edge, uncorrected for the cell's charge, and a point charge's Sommerfeld factor at HSE06's harmonic mean mass. That analysis is by our own code. There is no spin–orbit coupling, dispersion term, vibrational entropy or narrowing of the gap by vibrations.", "lab_check": {"result": "This kind missed most of the marks that were set before it was compared with measurements. Only its levels passed. The figures are HSE06's, mostly for Si, Ge and GaN, and no gate oxide or silicon nitride was checked.", "levels": "Passed in HSE06 and DD-r²SCAN, and missed in the other two. 55 of 57 were found, and missed by 0.13 eV on average (10% of the gap), and by up to 0.67. DD-r²SCAN's missed by 0.13, HISS's by 0.18 and r²SCAN's by 0.28. Differences within a host missed by 0.14 eV, which is 90% of their mean size, though those over 0.2 eV had the right sign in 93% of pairs. The only three in oxides (Ga₂O₃ and ZnO) were all about 0.4 eV too shallow (34 to 71% of their depth). HSE06's gaps of GaN and AlN are 8% too narrow, and the other hybrids' 5 to 16% too wide. Oxides' gaps may be further off.", "relaxation_energies": "Missed. 20 were too large by 0.17 eV on average (53% of the measured mean), as an offset and not a factor, and the other hybrids' were larger still. In GaN about 0.07 eV of that comes from how the measured ones are defined. Changes within a host were good to 28%, and those over 0.1 eV had the right sign in 96% of pairs. Ten phonon energies were 37% too low, largely as they leave out the ions beyond the cell.", "light": "Missed. All 16 energies were too low, by 0.45 eV on average (17%; DD-r²SCAN's missed by 12% and HISS's by 11%) and by up to 1.3 in ZnO, though changes over 0.2 eV within a host all had the right sign. Ten widths in GaN were within 11% on average, but their order was unreliable.", "cross_sections": "Missed badly. 30 of 44 got a value. The 16 that release under three times their relaxation energy were off by a median factor of 10, and by up to 10⁵. The other 14 were off by a median factor of about 6,000, and by up to 10¹⁰ or more, nearly all too low, as were all 7 at attractive centres.", "barriers": "Missed. The cross-sections' own had a value for only 11, which missed by 0.02 eV on average, or as much as their size. Of the 16 classical barriers on the curves, 8 were under 0.1 eV, and the rest were 0.12 to 2.3 eV. So a high barrier or a small cross-section here doesn't show that the real capture is slow."}, "known_error": "A random sample, of 69 levels of 25 defects, was repeated in HSE06 in a cell about twice as large, at one k-point. In gaps over 2 eV the levels moved by 0.3% of the gap on average, the relaxation energies by 1.5% of their mean and the barriers by 5% of theirs. In narrower gaps those were 1.3%, 7% and 27%, the last mostly in a few cases. Cross-sections typically moved under twofold, but at worst by over 10⁵ (in Ge). By the later, fuller set of those repeats, about one in nine distances between the minima, and one in seven Huang–Rhys factors, moved by 10% or more. Searching 26 crossings in all coordinates changed their barriers by about 20% of their mean, and lowered 5 by over 0.1 eV. In a small cell, VASP's HSE06 repeated 172 sums of the two relaxation energies to 0.3% of their mean in the wider gaps, and to 0.5% in the narrower. In one more it ended in another electronic state, and was 55% higher. A barrier that rests on an extended curve is rough. Searching 61 defects again, with three times the random moves, found a lower state at 7 of their 183 stable charges (4%).", "definitions": "Q is the mass-weighted distance along the straight line from the higher charge's minimum (x = 0) to the lower's (x = 1). A charge's relaxation energy is its energy at the other's structure above its own minimum. Its phonon energy is from the cell's curvature along Q about that minimum, and its Huang–Rhys factor counts the phonons in its relaxation. A barrier on the curves is the least classical energy at which the two states meet, with the carrier at its band's edge. Tunnelling or a crossing off the line can make a real activation energy far lower, and a repulsive centre's field adds to it. Marcus's is (released − λ)²/4λ, for the mean relaxation energy λ, where the two are within twofold. A capture is inverted if it releases more than the final charge's relaxation energy. Light's energies are vertical ones, between the level and that band's edge. They're given where they lie in the gap and both charges keep the carrier on the defect, and don't show that it glows. A width is at half height, for a Gaussian. It takes one vibration along the line for all those in the cell, and so is narrower than they would give wherever soft and stiff ones both take part. A cross-section is for direct capture by many phonons alone, into one final structure, and is the coefficient over √(3kT/m), with the density-of-states mass. It leaves out capture through excited or hydrogen-like states, other vibrations, Auger capture and light, so a real one can be far larger. The carrier is taken to be in its band, though many oxides trap holes by themselves. A host's atom between the sites, with an empty site beside it, has sometimes just swung aside by about 1 Å, with its bonds whole. A small v is a vacancy.", "notes_with_values_in_HSE06_unless_they_name_another_method": ["In this host HSE06 traps a hole with no defect, about 0.11 eV from its band's edge. So a defect binds one only by as much as its level is deeper than that.", "Some of these results are doubtful; see the notes after them."], "band_gap_eV": {"HSE06": 5.72, "DD-r²SCAN": 6.58, "HISS": 6.58, "r²SCAN": 4.59}, "level_above_valence_band_eV": {"HSE06": 0.87, "DD-r²SCAN": 1.25, "HISS": 1.34, "r²SCAN": 0.22}, "distance_between_the_minima_u½Å": {"HSE06": 3.82, "DD-r²SCAN": 3.66, "HISS": 3.74, "r²SCAN": 3.26}, "longest_move_of_an_atom_Å": {"HSE06": 0.32, "DD-r²SCAN": 0.28, "HISS": 0.26, "r²SCAN": 0.33}, "part_of_each_relaxation_energy_from_ions_beyond_the_cell_eV": 0.28, "states": [{"charge": 0, "net_spin_μB": 1, "structure_in_HSE06": "One O lies between the sites, with 1 O at 1.31 Å, 1 Ca at 2.35 Å, 1 Lu at 2.38 Å and 1 Hf at 2.66 Å. One Ca lies on a 7-fold site of Hf, with 7 O at 2.15 to 2.46 Å. One Lu lies on a 7-fold site of Hf, with 7 O at 2.16 to 2.38 Å. A 3-fold site of O is empty, 1.34 Å from the O, 2.23 Å from the Ca and 2.17 Å from the Lu.", "relaxation_is_a_rough_one_from_an_extended_curve_in": "HSE06, DD-r²SCAN and r²SCAN", "relaxation_energy_eV": {"HSE06": 1.18, "DD-r²SCAN": 1.29, "HISS": 1.46, "r²SCAN": 0.69}, "phonon_energy_meV": {"HSE06": 25, "DD-r²SCAN": 27, "HISS": 28, "r²SCAN": 20}, "Huang_Rhys_factor": {"HSE06": 39.0, "DD-r²SCAN": 40.0, "HISS": 45.0, "r²SCAN": 24.0}}, {"charge": -1, "net_spin_μB": 0, "structure_in_HSE06": "One O lies between the sites, with 1 O at 1.45 Å, 1 Ca at 2.29 Å, 1 Hf at 2.31 Å and 1 Lu at 2.38 Å. One Ca lies on a 7-fold site of Hf, with 7 O at 2.20 to 2.38 Å. One Lu lies on a 7-fold site of Hf, with 7 O at 2.14 to 2.38 Å. A 3-fold site of O is empty, 1.53 Å from the O, 2.16 Å from the Ca and 2.07 Å from the Lu.", "relaxation_energy_eV": {"HSE06": 1.52, "DD-r²SCAN": 1.56, "HISS": 1.65, "r²SCAN": 1.11}, "phonon_energy_meV": {"HSE06": 28, "DD-r²SCAN": 29, "HISS": 29, "r²SCAN": 27}, "Huang_Rhys_factor": {"HSE06": 48.0, "DD-r²SCAN": 48.0, "HISS": 51.0, "r²SCAN": 34.0}}], "electron_capture": {"reaction": "Ca_Hf–Lu_Hf(0) + e⁻ → Ca_Hf–Lu_Hf(-1)", "centre": "neutral", "energy_released_eV": {"HSE06": 4.85, "DD-r²SCAN": 5.33, "HISS": 5.24, "r²SCAN": 4.36}, "barrier_rests_on_an_extended_curve_in": "HSE06 and r²SCAN", "barrier_on_the_curves_eV": {"DD-r²SCAN": "over 2.5", "r²SCAN": "over 2.5"}, "Marcus's_barrier_eV": {"HSE06": 2.26, "DD-r²SCAN": "over 2.5", "HISS": 2.18, "r²SCAN": "over 2.5"}, "emitted_light_eV": {"HSE06": 3.33, "DD-r²SCAN": 3.77, "HISS": 3.59, "r²SCAN": 3.26}, "its_width_at_0_K_eV": {"HSE06": 0.56, "DD-r²SCAN": 0.58, "HISS": 0.59, "r²SCAN": 0.51}, "doubts_on_the_cross_section": "In HSE06 the capture releases over three times its relaxation energy, where one vibration gives far too little, and other routes usually take over.", "direct_multiphonon_cross_section_at_300_K_cm²": {"HSE06": "under 1e-24", "DD-r²SCAN": "under 1e-24", "HISS": "under 1e-24", "r²SCAN": "under 1e-24"}, "in_HSE06": {"coupling_eV_per_u½Å": 0.01, "coupling_taken_at": "Ca_Hf–Lu_Hf(0)", "Sommerfeld_factor_at_300_K": 1.0}}, "hole_capture": {"reaction": "Ca_Hf–Lu_Hf(-1) + h⁺ → Ca_Hf–Lu_Hf(0)", "centre": "attractive", "energy_released_eV": {"HSE06": 0.87, "DD-r²SCAN": 1.25, "HISS": 1.34, "r²SCAN": 0.22}, "barrier_rests_on_an_extended_curve_in": "HSE06, DD-r²SCAN, HISS and r²SCAN", "barrier_on_the_curves_eV": {"HSE06": 0.03, "DD-r²SCAN": 0.0, "HISS": 0.01, "r²SCAN": 0.09}, "Marcus's_barrier_eV": {"HSE06": 0.04, "DD-r²SCAN": 0.01, "HISS": 0.01, "r²SCAN": 0.13}, "absorbed_light_that_frees_the_carrier_eV": {"HSE06": 2.39, "DD-r²SCAN": 2.81, "HISS": 2.99, "r²SCAN": 1.33}, "doubts_on_the_cross_section": "A value over 1.4e-14 cm² passes what s-wave scattering allows at 300 K, so it only shows that the capture is very fast.", "direct_multiphonon_cross_section_at_300_K_cm²": {"HSE06": 2.8e-13, "DD-r²SCAN": 6.2e-13, "HISS": 4.2e-13, "r²SCAN": 2.5e-14}, "its_range_among_the_hybrids_in_decades": 0.3, "in_HSE06": {"coupling_eV_per_u½Å": 0.029, "coupling_taken_at": "Ca_Hf–Lu_Hf(0)", "Sommerfeld_factor_at_300_K": 15.0, "coefficient_at_300_K_cm³_per_s": 1.8e-06, "cross_section_cm²": {"150 K": 5.1e-13, "450 K": 1.9e-13}, "its_activation_energy_near_300_K_eV": -0.02}}, "agreement_between_methods": {"the_level_lies": {"in the gap's lower half": "HSE06, DD-r²SCAN, HISS and r²SCAN"}, "the_lower_barrier_on_the_curves_is": {"the hole's": "HSE06, DD-r²SCAN, HISS and r²SCAN"}, "the_electron's_capture_is": {"inverted": "HSE06, DD-r²SCAN, HISS and r²SCAN"}, "the_hole's_capture_is": {"not inverted": "HSE06, DD-r²SCAN, HISS and r²SCAN"}, "range_of_λ_among_the_hybrids_as_percent_of_its_mean": 14}, "atoms_in_HSE06": {"orbital_that_takes_the_carrier": "By Löwdin's projections at x = 0.5 and one k-point, which can make like atoms differ, it has 41% on O1 (mostly p), 30% on O2 (mostly p) and 11% on O4 (mostly p), and 2% on the half of the atoms that is furthest from the defect.", "bonds_and_near_distances_that_change_most_Å_from_0_to_-1": ["Hf1–O1 2.660 → 2.310", "O2–Ca1 2.464 → 2.308", "Hf2–O2 2.290 → 2.153", "O2–O1 1.314 → 1.449", "Hf1–O2 2.244 → 2.112", "O13–Hf1 2.082 → 2.195"], "columns": "atom | place at x = 0, in Å from the defect's middle | move to x = 1, in Å | moments at x = 0 and 1, in μB | Bader charges likewise", "nearest_atoms": ["O1 | -0.25 0.33 0.75 | -0.09 0.01 0.17 | 0.45 0.00 | -0.40 -0.73", "Ca1 | -1.36 -1.63 0.07 | 0.04 0.07 0.04 | 0.02 0.00 | 1.58 1.58", "Lu1 | 1.73 1.19 -0.25 | -0.12 -0.03 0.07 | 0.01 0.00 | 2.22 2.23", "O2 | -0.23 -0.37 1.86 | -0.14 -0.26 0.14 | 0.38 0.00 | -0.49 -0.78", "O3 | -2.06 -3.02 -1.40 | 0.02 0.02 0.01 | 0.00 0.00 | -1.40 -1.40", "O4 | 0.41 2.74 0.45 | 0.03 0.09 -0.03 | 0.08 0.00 | -1.32 -1.35", "O5 | 3.24 2.35 -1.32 | -0.04 -0.03 0.03 | 0.00 0.00 | -1.41 -1.42", "O6 | 0.61 -2.47 0.47 | 0.04 0.00 -0.05 | 0.01 0.00 | -1.37 -1.37", "O7 | 2.37 -0.36 1.17 | 0.00 -0.01 0.03 | 0.00 0.00 | -1.40 -1.40", "O8 | 0.79 1.77 -2.15 | -0.01 -0.02 0.01 | 0.00 0.00 | -1.38 -1.38", "O9 | 2.79 2.26 1.39 | -0.02 -0.01 0.01 | 0.00 0.00 | -1.41 -1.41", "O10 | -2.48 -3.06 1.38 | 0.00 0.01 0.01 | 0.00 0.00 | -1.40 -1.40", "O11 | 2.73 -0.41 -1.52 | -0.02 -0.01 0.03 | 0.00 0.00 | -1.41 -1.41", "O12 | -2.31 -0.29 -1.54 | -0.02 0.01 -0.01 | 0.00 0.00 | -1.42 -1.42", "Hf1 | -1.86 0.86 2.80 | 0.12 -0.04 -0.11 | 0.00 0.00 | 2.76 2.77", "Hf2 | 1.38 -1.94 2.30 | -0.05 0.01 -0.01 | 0.00 0.00 | 2.73 2.75", "O13 | -2.82 2.29 3.96 | 0.03 0.00 -0.03 | 0.00 0.00 | -1.40 -1.41"]}, "curves_in_HSE06": {"columns": "x | Q in u½Å | the cell's energy in eV above its own minimum, of Ca_Hf–Lu_Hf(0) | of Ca_Hf–Lu_Hf(-1). Brackets mark a point that the curve leaves out, as one charge's electrons are changing their state there or before it, and a dash one that wasn't obtained.", "points": ["-1.59 | -6.06 | 2.571 | (6.858)", "-1.14 | -4.36 | 1.383 | 5.033", "-0.74 | -2.83 | 0.595 | 3.500", "-0.37 | -1.40 | 0.146 | 2.241", "0.00 | 0.00 | 0.000 | 1.239", "0.25 | 0.96 | 0.067 | 0.710", "0.50 | 1.91 | 0.256 | 0.321", "0.75 | 2.87 | 0.530 | 0.082", "1.00 | 3.82 | (0.738) | 0.000", "1.33 | 5.08 | (0.895) | 0.148", "1.66 | 6.33 | (1.339) | 0.615", "1.98 | 7.56 | – | 1.423", "2.29 | 8.77 | – | 2.634"]}, "host_crystal": {"primitive_cell_Å": ["5.1136 0.0000 -0.0068", "0.0000 5.1816 0.0000", "-0.8647 0.0000 5.2237"], "supercell_matrix": [[-1, 2, -1], [1, 2, 1], [2, -1, -1]], "nearest_image_Å": 12.4, "means_over_directions_in_r²SCAN": {"optical_permittivity": 4.55, "static_permittivity": 17.6, "mean_longitudinal_optical_phonon_meV": 83}, "masses_of_one_band_and_valley_in_HSE06": {"electron": {"density_of_states": 1.6, "harmonic_mean": 1.3}, "hole": {"density_of_states": 3.1, "harmonic_mean": 2.7}}}, "notes_on_the_results": {"notes_with_values_in_HSE06_unless_they_name_another_method": ["In HISS the carrier changes its orbital on the defect between the minima. The curves keep to one orbital, so barriers beyond that change are less sure."]}, "run_times": ["HSE06 relaxation and search for lower electronic states in our DFT code, 3 runs (144 atoms): 34 to 36 s each on one H100.", "HSE06 in our DFT code: both charges' relaxations, the points of both curves, and the searches for lower electronic states (144 atoms): 238 s on one H100.", "HSE06 relaxation of the perfect supercell, and band edges in the primitive cell, in our DFT code (144 atoms): 19 s on one H200.", "HSE06 electron–phonon couplings with the band edges in our DFT code (144 atoms): 118 s on one H100.", "DD-r²SCAN in our DFT code: both charges' relaxations, the points of both curves, and the searches for lower electronic states (144 atoms): 320 s on one H100.", "DD-r²SCAN relaxation of the perfect supercell, and band edges in the primitive cell, in our DFT code (144 atoms): 17 s on one H200.", "HISS in our DFT code: both charges' relaxations, the points of both curves, and the searches for lower electronic states (144 atoms): 303 s on one H100.", "HISS relaxation of the perfect supercell, and band edges in the primitive cell, in our DFT code (144 atoms): 49 s on one H200.", "r²SCAN in our DFT code: both charges' relaxations, the points of both curves, and the searches for lower electronic states (144 atoms): 1,580 s on 32 vCPUs (Intel Xeon 6975P-C).", "r²SCAN relaxation of the perfect supercell, and band edges in the primitive cell, in our DFT code (144 atoms): 20 s on 32 vCPUs (AMD EPYC)."]}